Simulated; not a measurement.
{"formula": "La2Zn15Al2", "space_group": "R-3m", "property": "relaxed structure and formation energy", "method": {"name": "r²SCAN", "program": "dft", "known_error": "On alloys and other crystals with few anions or none in our tests, it missed measured formation enthalpies by 0.05 eV per atom and volumes by 1.5% on average. Its competing phases and elements may have used any of our builds. Put on one zero, their energies agreed within 0.13 meV per atom in nine of ten, but about one magnetic run in fifty ended in another state."}, "notes": ["A learned potential took the relaxation's first steps, and DFT finished it. No distortion of lower symmetry was looked for, except any that an order of spins or orbitals brings, so the crystal may be unstable against one.", "The hull is built from a list of measured and predicted phases of these elements, in the same method. Most of those were relaxed by a learned potential and then loosely by DFT, which in a few left the potential's cell as it was.", "The states at the Fermi level are averaged over about 0.1 eV.", "A label such as Zn1 counts that element's sites, in the structure's order.", "The formation energy is relative to double hcp La, hcp Zn and fcc Al.", "Our list of phases has no other structure of this formula, so none was compared."], "structure": {"cell": {"a": 9.048, "c": 13.188}, "sites": [["La", "6c", 0, 0, 0.3371], ["Zn", "9d", 0.5, 0, 0.5], ["Zn", "18f", 0.2919, 0, 0], ["Zn", "18h", 0.1633, 0.8367, 0.4885], ["Al", "6c", 0, 0, 0.0988]], "relaxed_in": "r²SCAN", "before_relaxation": {"source": "a calculated one from the Alexandria database", "space_group": "R-3m", "cell": {"a": 9.17, "c": 13.294}, "sites": [["La", "6c", 0, 0, 0.3362], ["Zn", "9d", 0.5, 0, 0.5], ["Zn", "18f", 0.2945, 0, 0], ["Zn", "18h", 0.163, 0.837, 0.4872], ["Al", "6c", 0, 0, 0.0988]]}}, "values": {"formation_energy_eV_per_atom": -0.302, "energy_above_hull_meV_per_atom": 15, "cohesive_energy_eV_per_atom": 2.26, "band_gap_eV": 0.0, "states_at_fermi_level_per_eV_per_atom": 0.2, "unenhanced_sommerfeld_coefficient_mJ_per_K2_per_mol_of_atoms": 0.46, "density_g_per_cm3": 6.99, "volume_Å3_per_atom": 16.4, "magnetic_order": "none", "dimensions_of_bonding": 3, "is_polar": false, "nearest_neighbours_Å": {"Zn–Zn": 2.58, "Al–Al": 2.61, "La–Al": 3.14}, "neighbours": {"La": "1 Al at 3.14 Å and 18 Zn at 3.22 to 3.45 Å", "Zn1": "8 Zn (4 at 2.58 and 4 at 2.64 Å), 2 Al at 2.76 Å and 2 La at 3.45 Å [icosahedron]", "Zn2": "8 Zn at 2.58 to 2.78 Å, 2 Al at 2.94 Å and 2 La at 3.22 Å [distorted icosahedron]", "Zn3": "8 Zn at 2.58 to 2.78 Å, 1 Al at 2.86 Å and 3 La (1 at 3.25, 1 at 3.39 and 1 at 3.44 Å) [distorted icosahedron]", "Al": "1 Al at 2.61 Å, 12 Zn (3 at 2.76, 3 at 2.86 and 6 at 2.94 Å) and 1 La at 3.14 Å"}, "lowest_mixture_of_other_formulas": [{"formula": "LaZn13", "space_group": "Fm-3c", "share_of_atoms": 0.737, "formation_energy_eV_per_atom": -0.249, "structure_is_from": "the Materials Project"}, {"formula": "LaZn2Al2", "space_group": "I4/mmm", "share_of_atoms": 0.263, "formation_energy_eV_per_atom": -0.507, "structure_is_from": "the Materials Project"}], "energy_above_that_mixture_meV_per_atom": 15}, "notes_on_the_results": {"notes": ["The relaxed crystal is itself among the listed phases, one from Alexandria.", "No lower state came from starting with parallel spins.", "Its electrons could fill whole bands, but these overlap the next by at least 0.83 eV."]}, "run_times": {"relaxation_and_ground_state": ["The learned potential PET-MAD, first guess at the structure, which DFT may not use (19 atoms): 19 s on 4 vCPUs (AMD EPYC).", "r²SCAN single point, 2 runs (19 atoms): 12 s (32 k-points, spin-polarised) and 13 s (108 k-points, light settings) on 4 vCPUs (AMD EPYC).", "r²SCAN single point, 3 runs (19 atoms): from 7 s (108 k-points, spin-polarised, light settings) to 12 s (400 k-points) on 16 vCPUs (AMD EPYC), summing to 26 s.", "r²SCAN relaxation, 2 runs (19 atoms): 11 s (112 k-points, 4 steps) and 19 s (400 k-points, 5 steps) on 16 vCPUs (AMD EPYC).", "r²SCAN single point with band energies (19 atoms, 175 k-points, bands at 98 k-points): 19 s on 16 vCPUs (AMD EPYC).", "Together these used 23 vCPU-minutes."]}}